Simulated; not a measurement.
{"formula": "YTaO4", "space_group": "C2/c", "property": "Seebeck coefficient against doping and temperature", "of": {"carriers": "electrons"}, "method": {"name": "Boltzmann equation at a constant relaxation time, on HSE06's bands with spin–orbit coupling, as our own script fitted them to its levels and r²SCAN's", "program": "The DFT code and BoltzTraP2 26.3.1"}, "notes": ["BoltzTraP2 interpolated the bands from 307 k-points that symmetry leaves distinct, and misses further points near the edges by about 1 meV.", "Each mass is that of one parabolic band with as many electrons and the same conductivity or Seebeck coefficient.", "The values without an axis are for grains of all orientations side by side. In so low a symmetry the axes are the conductivity's principal ones, which are found anew at each doping and temperature.", "While one sign of carrier conducts, the coefficient depends on how the relaxation time changes with energy, and not on its length. The second set of values has scattering in proportion to the density of states, which in doped crystals missed measurements by more, nearly always falling short, and sometimes had the wrong sign.", "Doping only moves the Fermi level in the static crystal's bands, which is crude at 10²¹ per cm³. Phonon drag and polarons are left out, and whether the crystal can be so doped or so heated isn't calculated.", "The remaining notes are on the crystal's structure and ground state.", "In a wide-gap oxide of Ti, V, Nb, Ta, Mo or W, the gap in r²SCAN is typically 0 to 15% below the measured edge of absorption, by our tests."], "caution": "Some of these results are doubtful; see the notes after them.", "values": {"net_doping_per_cm3": [1e+18, 1e+19, 1e+20, 1e+21], "seebeck_coefficient_microvolt_per_K": {"300 K": [-629, -432, -243, -86], "600 K": [-724, -526, -329, -146], "900 K": [-771, -572, -375, -183]}, "seebeck_coefficient_with_scattering_by_density_of_states_microvolt_per_K": {"300 K": [-536, -340, -166, -43], "600 K": [-650, -452, -259, -87], "900 K": [-707, -509, -312, -124]}, "seebeck_coefficient_by_axis_microvolt_per_K": {"best conducting": {"300 K": [-631, -434, -245, -83], "600 K": [-724, -525, -329, -146], "900 K": [-772, -574, -376, -185]}, "second": {"300 K": [-614, -418, -231, -92], "600 K": [-732, -534, -337, -153], "900 K": [-778, -580, -382, -189]}, "third": {"300 K": [-644, -446, -252, -86], "600 K": [-715, -517, -321, -140], "900 K": [-760, -562, -364, -172]}}, "conductivity_over_relaxation_time_1e18_per_ohm_m_s": {"300 K": [0.019, 0.19, 1.9, 17], "600 K": [0.016, 0.16, 1.6, 14], "900 K": [0.013, 0.13, 1.3, 11]}, "conductivity_over_relaxation_time_by_axis_1e18_per_ohm_m_s": {"best conducting": {"300 K": [0.027, 0.27, 2.6, 23], "600 K": [0.022, 0.22, 2.2, 19], "900 K": [0.018, 0.18, 1.7, 16]}, "second": {"300 K": [0.017, 0.17, 1.6, 14], "600 K": [0.014, 0.14, 1.3, 12], "900 K": [0.011, 0.11, 1.1, 10]}, "third": {"300 K": [0.015, 0.15, 1.5, 13], "600 K": [0.013, 0.13, 1.3, 11], "900 K": [0.0098, 0.098, 0.96, 8.4]}}, "fermi_level_above_the_conduction_band_bottom_eV": {"300 K": [-0.12, -0.06, 0.01, 0.12], "600 K": [-0.3, -0.18, -0.06, 0.09], "900 K": [-0.52, -0.34, -0.16, 0.04]}, "conductivity_mass_in_electron_masses": {"300 K": [1.4, 1.4, 1.5, 1.7], "600 K": [1.7, 1.7, 1.8, 2.0], "900 K": [2.2, 2.2, 2.2, 2.5]}, "seebeck_mass_in_electron_masses": {"300 K": [2.9, 2.9, 3.0, 3.0], "600 K": [3.0, 3.0, 3.0, 2.9], "900 K": [2.9, 2.9, 2.8, 2.8]}, "highest_power_factor_over_relaxation_time_1e10_W_per_m_K2_s": {"300 K": 15, "600 K": 31, "900 K": 38}, "doping_at_that_power_factor_per_cm3": {"300 K": 4e+20, "600 K": 8e+20, "900 K": 1e+21}, "seebeck_coefficient_at_that_power_factor_microvolt_per_K": {"300 K": -142, "600 K": -166, "900 K": -183}, "gap_of_these_bands_eV": 5.74}, "structure": {"cell": {"a": 6.99, "b": 10.966, "c": 5.06, "beta": 130.65}, "sites": [["Y", "4e", 0, 0.1314, 0.25], ["Ta", "4e", 0, 0.6018, 0.25], ["O", "8f", 0.1575, 0.2903, 0.6607], ["O", "8f", 0.2426, 0.4686, 0.2118]], "relaxed_in": "r²SCAN", "starting_structure": "a calculated one from the Materials Project"}, "ground_state": {"method": "r²SCAN", "program": "dft", "energy_above_hull_meV_per_atom": 0, "magnetic_order": "none"}, "notes_on_the_results": {"notes": ["The bands are r²SCAN's, corrected by a fit to HSE06's own levels at 45 k-points. Near the edges the fit misses a point that is left out of it by about 3 meV, on average.", "The bands have a gap of 5.74 eV, against a gap of 4.65 eV in r²SCAN with spin–orbit coupling.", "Within 0.3 eV of their bottom, the conduction bands have minima at the zone-boundary point k = (0, 1, 0) (one valley) and at a point near k = (0.1, 0, 0.36) (2 valleys, 0.03 eV higher). Here k is in the reciprocal axes of the conventional cell. Valleys with a barrier of under 15 meV between them count as one.", "The highest power factor is sought among the dopings of 10¹⁷ to 10²¹ per cm³ that give the coefficient the carriers' own sign, and leave the Fermi level within 0.5 eV of the gap. At 900 K it is still rising at one of those limits."], "on_the_method": {"known_error": "In our only tests with gaps over 1 eV in r²SCAN, on three oxides and TiCoSb, whose gaps reach 2.2 eV, it fell short of all 14 measured coefficients, typically by a third."}}, "run_times": {"this_property": ["r²SCAN+SOC single point with band energies, 5 runs (12 atoms, 75 k-points): from 9 s (bands at 14 k-points) to 27 s (bands at 115 k-points) on 16 vCPUs (AMD EPYC), summing to 87 s.", "Gaussian-process model of a hybrid's correction to the bands, 3 runs: 2 to 3 s each on 4 vCPUs (AMD EPYC), summing to 7 s.", "HSE06+SOC single point with band energies, 2 runs (12 atoms, 36 k-points, light settings): 82 s (bands at 13 k-points) and 86 s (bands at 18 k-points) on 16 vCPUs (AMD EPYC).", "BoltzTraP2, band interpolation and Boltzmann transport (12 atoms, 12 bands, 307 irreducible k-points): 7 s on 4 vCPUs (AMD EPYC).", "BoltzTraP2, band interpolation and search for valleys (12 atoms, 12 bands, 307 irreducible k-points): 4 s on 4 vCPUs (AMD EPYC).", "Together these used 69 vCPU-minutes."]}}